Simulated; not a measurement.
{"formula": "CdSiAsP", "space_group": "Cc", "property": "point defect", "of": {"defect": "In on Cd's site"}, "method": {"name": "r²SCAN supercell at one k-point, searched from several starting structures in PBEsol, corrected for its size, and set against HSE06's band edges", "program": "VASP 6.6.1, with our DFT code for the band edges and the permittivity, and pydefect 0.10.1 for the correction"}, "notes": ["Charges from +1 to −1 were calculated, in a supercell of 48 atoms whose images lie 10.6 Å apart. There, at one mean-value k-point, away from Γ, VASP relaxed twelve defect structures with PBEsol, and then, with r²SCAN, the best at each charge that the defect held. A relaxation stops, often at its first step in the second functional, once it is predicted to gain under 4 meV more in the first or 8 meV in the second, and that gain is counted. One that runs out of steps may have up to 50 meV left. The size correction (after Kumagai and Oba) uses a static permittivity of 12.5 to 13.2 by axis.", "Only the nearest neighbours are listed, so longer bonds may be left out.", "The remaining notes are on the crystal's structure and ground state.", "The gap in r²SCAN is typically 20 to 30% too narrow, by our tests."], "values": {"host_band_gap_eV": 1.82, "stable_charges": [1, 0], "transition_levels": [{"charges": "+1/0", "above_valence_band_eV": 1.79, "below_conduction_band_eV": 0.03, "kind": "shallow donor"}], "formation_energy_with_fermi_level_at_valence_band_top_eV": {"+1": -0.53, "0": 1.26, "-1": 3.39}, "formation_energy_with_fermi_level_in_mid_gap_eV": 0.38, "growth_for_these_energies": {"favours_the_defect": "most", "chemical_potentials_from_elements_at_0_K_eV": {"In": -0.53, "Cd": -0.32}, "in_equilibrium_with": ["solid CdSiAs₂ from the Materials Project", "solid InAs from the Materials Project", "solid SiAs (structure by analogy)"]}}, "structure": {"cell": {"a": 8.217, "b": 8.213, "c": 6.694, "beta": 127.05}, "sites": [["Cd", "4a", 0, 0.1332, 0], ["Si", "4a", 0.0128, 0.38, 0.5], ["As", "4a", 0.1545, 0.1443, 0.7493], ["P", "4a", 0.1121, 0.3991, 0.251]], "relaxed_in": "r²SCAN", "starting_structure": "a calculated one from the Open Quantum Materials Database"}, "ground_state": {"method": "r²SCAN", "program": "our DFT code", "energy_above_hull_meV_per_atom": 3, "magnetic_order": "none"}, "notes_on_the_results": {"notes": ["Aligned by the mean electrostatic potential, HSE06's valence-band top lies 0.24 eV below r²SCAN's, and its conduction-band bottom 0.11 eV above r²SCAN's, whose gap is 1.46 eV with the supercell's settings. Unless it is said below, a deep level stays put while those edges move, so its depth changes by that edge's shift.", "The level (+1/0) is shallow: no deeper state of its electron was found by a search that began in PBEsol, and a hydrogen-like model with a calculated band mass of 0.36 free-electron masses binds it by roughly 0.029 eV. No negative state was found to be stable in the gap (though the crossing (+1/−1) lies only 0.14 eV inside the conduction band).", "At a charge of +1, it has 2 P at 2.57 Å and 2 As at 2.63 Å, where Cd had 2 P at 2.57 Å and 2 As at 2.65 Å.", "At a charge of −1 it or the atoms near it can rearrange, but the best such structure that was found misses being stable by 0.31 eV where it comes nearest: it has 2 P at 2.71 Å and 2 As at 2.91 Å, where Cd had 2 P at 2.57 Å and 2 As at 2.65 Å, and lies 0.6 Å off the site, and one As atom has moved 0.8 Å away from the defect's site.", "These energies put the crystal 3 meV per atom above its competing phases of other formulas, which is within the functional's error, so it is taken as level with them, which narrows the chemical potentials' range or fixes them.", "With the Fermi level less than 0.53 eV above the valence-band top its energy is below zero, so it would form until it had pushed the Fermi level back."], "on_the_method": {"known_error": "Twenty donors' levels were 0.15 eV from measured ones on average, but the seven deeper than 0.1 eV were 0.4 off and the worst 1.4; formation energies were 0.5 eV off for Schottky and Frenkel pairs, nearly all in halides, and a like calculation of neutral oxygen vacancies was 0.8 eV off."}}, "run_times": {"this_property": ["Our DFT code, r²SCAN single point (8 atoms, 60 k-points): 10 s on 4 vCPUs (AMD EPYC).", "Our DFT code, HSE06 single point with band energies (8 atoms, 80 k-points, bands at 4 k-points): 86 s on 16 vCPUs (AMD EPYC).", "Our DFT code, r²SCAN single point with band energies (8 atoms, 5×5×5 k-mesh, bands at 4 k-points): 13 s on 4 vCPUs (AMD EPYC).", "Our DFT code, r²SCAN DFPT Γ-point phonons, permittivity and Born charges with their ground state (8 atoms, 128 k-points, further k-points of its own for the field's response): 90 s on 16 vCPUs (AMD EPYC).", "pydefect, finite-size charge corrections, 11 runs: 2 to 3 s each on 4 vCPUs (AMD EPYC), summing to 24 s.", "Its runs, timed or not, include those on the perfect crystal, and any on an element, but not those behind its hull of competing phases."]}}